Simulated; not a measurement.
{"property": "adsorption energy", "adsorbate": "GeH4", "adsorbate_name": "germane", "adsorbate_formula": "H4Ge", "surface": "α-cristobalite SiO₂(101) with 4.9 single silanols per nm²", "series": ["Adsorption of the hydrides of Ge, As, Se and Br on α-cristobalite SiO₂(101) with 4.9 single silanols per nm², changing the element", "Adsorption of compounds of Ge on α-cristobalite SiO₂(101) with 4.9 single silanols per nm², changing the ligands", "Adsorption of the compounds MH4 on α-cristobalite SiO₂(101) with 4.9 single silanols per nm², changing the central atom M", "Adsorption of GeH4 on hydroxylated crystalline oxides, changing the oxide", "Adsorption of GeH4 on hydroxylated SiO₂, changing its form and face", "Adsorption of GeH4 on the metals, nitrides and oxides that meet in selective deposition, changing the surface", "Adsorption of GeH4 on α-cristobalite SiO₂(101), changing how the surface is ended"], "definition": "The energy of the slab with one adsorbate, less those of the relaxed clean slab and the free adsorbate, so that a negative one means binding. It has no zero-point, thermal or spin–orbit term.", "method": "Plane-wave PAW DFT, with a dipole correction and Gaussian smearing of 0.01 eV, extrapolated to none. r²SCAN+rVV10 relaxed the slabs at a cutoff of 570 eV with the Γ point. rev-vdW-DF2, RPBE-D3, HSE06-D3 and ωB97M-V are self-consistent single points on those structures, at 510 eV (570 for ωB97M-V). D3 is the dftd3 library's, with zero damping for RPBE and Becke–Johnson damping for HSE06. The free adsorbate is in a box, at Γ. The DFT code's cutoffs are the middle of a smooth edge, and its single points have its search for lower electronic states. The slab's runs have no spin, and that with the adsorbate was tested for a magnetic state.", "slab": "The slab was cut from the bulk crystal, with two sheets of tetrahedra. Its lowest layers are held at the bulk's places, and their cut bonds are capped with H. Its top was annealed with the learned potential PET-MAD-S 1.6, and r²SCAN+rVV10 then chose among several forms. Its cell has 64 O, 32 Si and 16 H, and one adsorbate on one side, which is 0.61 per nm².", "search": "The learned potential PET-MAD with D3 proposed poses from 80 starts and 48 further moves. DFT took a few steps in 10 trials, and went on to relax 4. The search was for the whole molecule, and didn't look for its reactions, whose products may lie much lower. Starts were put in contact, so a barrier may lie between the gas and a structure here.", "known_errors": "Against 14 measured energies of small molecules on hydroxylated silica, r²SCAN+rVV10 failed our check. It missed them by 0.51 eV on average (95% of their mean), mostly binding too strongly, and changes between like cases by 0.30 eV (326%). The other methods' errors in the energies were 83% in rev-vdW-DF2, 78% in RPBE-D3, 101% in HSE06-D3 and 93% in ωB97M-V. All but one of those cases set a powder against the best site of a small patch of glass, which has deep hollows and strained Si. They leave out additions across a Si–O bond, by a rule made after the first results. On quartz, the one crystal, r²SCAN+rVV10's error was 5%. None of those adsorbates had Ge. In 76 adsorptions of molecules on silicon and, less often, its oxide and nitride, mostly weak ones, the mean differences from our values corrected to CCSD(T) were 8% (0.05 eV) for r²SCAN+rVV10, 10% for rev-vdW-DF2, 12% for ωB97M-V, 15% for RPBE-D3 and 17% for HSE06-D3. In 70 random cases, two searches that were at least as thorough as this one differed by over 0.05 eV in five (by up to 1.2 eV, or about 50%), and in a sixth only one of them found a minimum with the molecule whole. So a lower structure is missed in a few per cent or more. In 25 cases, 1.3 to 2 times the area moved the energy by 0.02 eV on average (1%), and 0.19 at most. In 27 cases on nine crystalline faces, a slab half as thick again moved it by 0.01 eV on average (1%) and 0.08 at most, but on rutile TiO₂(110) the thickness moved it by up to 0.3 eV (12%).", "adsorption_energy_eV": {"r²SCAN+rVV10": -0.22, "rev-vdW-DF2": -0.19, "RPBE-D3": -0.19, "HSE06-D3": -0.28, "ωB97M-V": -0.23}, "agreement": "The 5 functionals agree on the sign. They span 0.09 eV, or 41% of r²SCAN+rVV10's value.", "in_r²SCAN+rVV10": {"geometry": {"about": "A bond here is a distance within 0.4 Å of the sum of two covalent radii, or 0.3 Å with H.", "binding": "No atom of it is within bonding distance of the surface, and it has no ordinary hydrogen bond.", "pair_that_comes_nearest_to_a_bond_ang": {"adsorbate H to surface H": 2.0}, "height_of_its_lowest_Ge_over_the_outermost_O_ang": 1.85, "its_most_changed_bonds_free_and_adsorbed_ang": {"Ge–H": [[1.52, 1.53], [1.519, 1.517], [1.519, 1.52], [1.519, 1.518]]}, "largest_move_in_the_slab_but_for_H_ang": {"O": 0.1}, "shortest_distance_to_its_periodic_images_ang": 10.66}, "parts_of_the_energy_eV": {"straining_the_slab": 0.01, "straining_the_adsorbate": 0.0, "joining_the_two_in_those_shapes": -0.23}, "rVV10's_term_within_the_whole_eV": -0.13, "bader_charges_e": {"net_on_the_adsorbate's_atoms": 0.02}, "dipole_of_the_free_adsorbate_debye": 0.0, "shift_of_the_vacuum_level_on_adsorption_eV": -0.08, "vibrations": {"about": "Harmonic and unscaled. The slab is fixed. Modes against the surface are rough, and those under 100 cm⁻¹ aren't listed.", "free_per_cm": [2177, 2176, 2176, 2163, 942, 941, 822, 820, 820], "adsorbed_per_cm": [2190, 2182, 2168, 2118, 947, 932, 837, 818, 809, 207, 153], "change_of_zero_point_energy_on_adsorption_eV": 0.03}, "structure": {"about": "In Å, from the slab's nearest atom, with z along the outward normal.", "cell_ang": [[12.857, 0.0, 0.0], [-2.052, 12.692, 0.0], [0.0, 0.0, 25.0]], "adsorbate": ["Ge 2.58 0.30 1.47", "H 2.08 1.50 2.24", "H 3.66 -0.43 2.25", "H 3.11 0.73 0.11", "H 1.41 -0.66 1.26"], "nearest_atoms_of_the_slab": ["H 0.00 0.00 0.00", "H 0.87 -2.81 -0.34", "O -0.56 0.70 -0.36", "O 4.82 -0.84 -1.71", "O 2.23 -0.97 -2.15", "O 3.21 -2.55 -0.38", "O 3.61 2.51 -2.39", "O 1.09 2.36 -1.70", "Si 3.55 -1.83 -1.80", "O -0.04 -2.83 -0.67", "O 5.40 3.56 -0.69", "Si 5.16 2.89 -2.16", "Si 2.15 3.13 -2.65", "H 3.60 -3.42 -0.21", "O 5.99 1.51 -2.29", "Si -0.19 1.37 -1.79"]}}, "orbital_levels_from_the_vacuum_eV": {"about": "A thin slab's edges differ from a thick crystal's, and may be those of either face. An empty level within 1.2 eV of the vacuum is left out.", "r²SCAN+rVV10": {"clean_slab_over_the_whole_zone": {"highest_filled": -8.31, "lowest_empty": -1.59}, "free_adsorbate": {"highest_filled": -8.66}, "with_the_adsorbate_on_the_mesh": {"highest_filled": -8.21, "lowest_empty": -1.51, "shares_of_those_on_the_adsorbate": [0.01, 0.06]}}, "HSE06": {"clean_slab_over_the_whole_zone": {"highest_filled": -9.17, "lowest_empty": -1.4}, "free_adsorbate": {"highest_filled": -9.25}, "with_the_adsorbate_on_the_mesh": {"highest_filled": -9.09, "lowest_empty": -1.35, "shares_of_those_on_the_adsorbate": [0.0, 0.11]}}}, "runs_below": "They are those on the slab with its adsorbate, and any that ran out of memory. The references' had like inputs, and are left out with their warnings. The first steps were stopped after six on purpose, which the DFT code can call a failure.", "run_times": ["search for poses with the learned potential PET-MAD-S 1.6.0 and D3 (117 atoms): 1,222 s on 16 vCPUs (AMD EPYC).", "r²SCAN+rVV10 first steps from several poses in the DFT code, 3 runs (117 atoms): 150 to 318 s each on 8 vCPUs (AMD EPYC).", "r²SCAN+rVV10 relaxation, 4 runs (117 atoms): 34 to 196 s each on 8 vCPUs (AMD EPYC, Intel Xeon).", "r²SCAN+rVV10 forces at displaced structures, for vibrations, in the DFT code (117 atoms): 926 s on 8 vCPUs (AMD EPYC).", "r²SCAN+rVV10 single point, 2 runs (117 atoms): 117 to 211 s each on 8 vCPUs (AMD EPYC).", "rev-vdW-DF2 and RPBE single points (117 atoms): 47 s on 8 vCPUs (AMD EPYC).", "HSE06 single point (117 atoms): 14 s on one H200.", "ωB97M-V single point (117 atoms): 18 s on one H200."]}